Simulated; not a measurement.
{"formula": "GdIr2", "space_group": "Fd-3m", "property": "plasma frequency and Fermi velocity", "method": {"name": "r²SCAN", "program": "The DFT code and BoltzTraP2 26.3.1", "known_error": "In our tests on 28 metals, its plasma frequencies missed the measured ones by 13% in the median and were mostly too high, most of all in the magnets Fe and FeSn, at 1.7 and 2.6 times the measured."}, "notes": ["BoltzTraP2 interpolated the bands from 165 irreducible k-points. The sums over the Fermi surface are at 300 K, without spin–orbit coupling. The plasma frequency is Drude's, unscreened. All electrons are taken to have one mean free path λ, which isn't calculated. Correlations that make electrons heavier are left out.", "These are the figures of the magnetic order that is given, and can change much with that order.", "The remaining notes are on the crystal's structure and ground state.", "r²SCAN can choose the wrong magnetic order in a metal."], "caution": "The crystal's structure or ground state is in some doubt; see the notes after the results.", "values": {"plasma_frequency_eV": 2.7, "rms_fermi_velocity_1e5_m_per_s": 3.54, "resistivity_times_mean_free_path_1e-16_ohm_m2": 26.1, "spin_polarisation_of_current_percent": -34}, "structure": {"origin_choice": 2, "cell": {"a": 7.565}, "sites": [["Gd", "8a", 0.125, 0.125, 0.125], ["Ir", "16d", 0.5, 0.5, 0.5]], "relaxed_in": "r²SCAN", "starting_structure": "a measured one from the Crystallography Open Database"}, "ground_state": {"method": "r²SCAN", "program": "dft", "energy_above_hull_meV_per_atom": 0, "magnetic_order": "ferromagnetic"}, "notes_on_the_results": {"notes": ["The mean plasma frequency is 1.55 eV for the majority spin and 2.20 eV for the minority spin, which add in squares. In these sums the two spins have 0.20 and 0.20 states per eV and atom, with root-mean-square velocities of 2.86 and 4.13 × 10⁵ m/s. With one relaxation time, the current's spin polarisation is 34%, in favour of the minority spin.", "The remaining notes are on the crystal's structure and ground state.", "Spin–orbit coupling takes the ground state's density of states at the Fermi level from 0.45 to 0.67 per eV per atom. So large a change may come from a sharp peak, and is then unreliable."]}, "run_times": {"this_property": ["r²SCAN single point with band energies, 2 runs (6 atoms, 1,024 k-points, spin-polarised): 22 s (bands at 72 k-points) and 64 s (bands at 35 k-points) on 4 vCPUs.", "r²SCAN single point with band energies, 3 runs (6 atoms, 1,024 k-points, spin-polarised): from 11 s (bands at 165 k-points) to 16 s (bands at 320 k-points) on 16 vCPUs (AMD EPYC), summing to 42 s.", "BoltzTraP2, band interpolation and Boltzmann transport, 3 runs (6 atoms, 11 bands): from 7 s (35 irreducible k-points) to 8 s (165 irreducible k-points) on 4 vCPUs (AMD EPYC), summing to 23 s.", "Together these used 18 vCPU-minutes."]}}